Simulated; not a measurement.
{"material": "amorphous SiO₂/largely crystalline HfO₂ with an oxide layer of 75% Ge and 25% Pr", "family": "dipole layers between amorphous silica and largely crystalline hafnia", "design": {"dopant": "Ge", "codopant": "Pr", "share": 25}, "added_cations_1e14_per_cm2": {"Ge": 5.44, "Pr": 1.81}, "method": "Learned potentials made this structure. NEP89 quenched the two films, and PET-MAD relaxed them, and then, with every mass set to 25 u, melted the middle of the stack at 5000 K, held it at 3200 K for 4.5 ps, cooled it to 1400 K in 9 ps and then to 100 K, and relaxed it. r²SCAN in our DFT code at 500 eV (PAW, Γ point, dipole correction) then relaxed it for up to 12 steps, towards 0.12 eV/Å. Atoms tagged 0 stayed where the potentials put them, and those tagged 2 moved as one body. The undoped stacks' and crystalline oxides' values were calculated beforehand in our DFT code, with the same PAW files. A threshold shift is the vacuum step of a blank, which is the same stack with a layer of HfO₂, less this stack's. The learned potential is poor for open 4f shells, so it melted La in place of Pr, and only the DFT relaxation tells the two apart. There Pr is trivalent, with its 4f electrons held in the core, so their levels are left out of the gap.", "check_against_measurements": "This method missed its check: for six elements, differences between mean shifts were 0.32 V off, where 0.25 was allowed and predicting no change gives 0.44. That supports a large change's direction, and not its size. The other quantities are unchecked. No measured shift was compared for Ge. No measured shift was compared for Pr.", "limits": "There is no silicon channel, gate metal or fixed charge, and the layer was put at the interface by hand. The potentials have no explicit long-range electrostatics. PET-MAD's energies favour large dipoles more than r²SCAN's do, so it probably exaggerates differences between layers. The slab's free faces can set its gap. The melt's height is fixed by an assumed volume for each oxide, which the added thickness mostly repeats.", "note": "This is one small glass. Its step scatters from glass to glass by 0.6 to 1.2 V, depending on the layer, so only the mean of many is a prediction. A state's shares are as our DFT code divides it among the atoms, and another division would give other shares.", "caution": "Some of these results are doubtful; see the notes after them.", "zero_of_the_shifts": "The blank only adds HfO₂ to HfO₂, which should shift nothing, yet its vacuum step lies 0.26 ± 0.05 V from that of the stack with no layer, for an unknown cause. So the zero of these shifts is unsure by about that much, and those from the blank were mostly more negative than the measured ones. This layer's mean shift is negative from the blank and positive from the stack with no layer, so the calculation doesn't show which way it moves a threshold.", "threshold_shift_of_all_cells_V": {"mean": -0.194, "standard_error": 0.071, "cells": 126, "mean_from_the_stack_with_no_layer": 0.079}, "r2SCAN": {"vacuum_step_hafnia_less_silica_eV": -1.761, "slab_gap_eV": 4.368, "highest_filled_state_shares": {"O": 0.95, "Si": 0.0, "Hf": 0.04, "Ge": 0.01, "Pr": 0.0}, "lowest_empty_state_shares": {"O": 0.39, "Si": 0.0, "Hf": 0.6, "Ge": 0.01, "Pr": 0.0}, "threshold_shift_V": -0.624, "largest_force_left_eV_per_angstrom": 0.092, "dopants": {"Ge": {"effective_coordination_number": 4.25, "oxygen_bond_angstrom": 1.781, "share_of_its_oxygens_on_Si": 0.28, "share_of_its_oxygens_on_Hf": 0.64}, "Pr": {"effective_coordination_number": 4.65, "oxygen_bond_angstrom": 2.353, "share_of_its_oxygens_on_Si": 0.3, "share_of_its_oxygens_on_Hf": 0.6}}, "Si_O_Si_bridges": 42, "oxygens_on_one_Si": 12, "O_O_bonds": 0}, "structure_from_the_learned_potentials": {"cell_angstrom": [10.5, 10.5, 29.0], "elements": "O Si Si Si O O O Si O O O Si Si O Si O Si Si Si O Si O O Si O O O Si Si O O O O O Si O O Si O O Si O O O O Si O O Si O O O O Si O Si O O O Si Si O O Si O O O O O O O O Hf O O Hf O O O O Hf O O Hf Hf O Hf O O O Hf O Hf O O O O O Hf O Hf O O O Hf O O Hf O O Hf Hf O O Hf O O O O Hf Hf O O O O Hf O Hf O O Hf O O O Hf O O O Hf O Hf O O Hf O O Ge Ge O O O Pr O O O Ge Ge O O Pr O O Ge Ge O O O", "tags": "11100011111001000110111001011001110001011000001100101011000001110010000121212211121221122211111221212111221211112122221122111122221211222222112111111111111111111111111", "positions_angstrom": [[3.244, 4.328, 12.518], [3.705, 3.302, 11.32], [6.444, 7.32, 9.113], [1.159, 3.825, 5.903], [6.919, 7.622, 5.919], [6.469, 1.469, 6.14], [10.43, 4.254, 9.872], [9.39, 3.542, 10.876], [1.506, 1.152, 13.127], [7.0, 0.792, 10.958], [4.479, 0.085, 10.92], [8.874, 3.632, 6.228], [10.361, 4.846, 8.404], [5.813, 0.101, 13.164], [3.841, 4.795, 5.707], [1.033, 4.197, 7.49], [7.846, 0.888, 6.817], [8.089, 1.217, 9.859], [4.136, 9.278, 10.069], [4.77, 3.497, 5.308], [7.726, 6.034, 11.681], [9.549, 0.59, 10.008], [10.082, 2.916, 15.758], [8.081, 8.376, 6.802], [1.217, 0.791, 8.14], [8.598, 4.655, 11.71], [1.856, 8.238, 7.32], [5.595, 0.896, 11.754], [0.39, 0.015, 9.329], [8.982, 2.022, 6.522], [10.392, 9.069, 8.772], [6.344, 5.819, 12.551], [5.417, 8.313, 9.882], [8.535, 7.176, 12.424], [2.26, 1.358, 7.037], [3.602, 4.779, 7.306], [3.718, 9.927, 8.53], [1.185, 1.569, 11.597], [2.317, 4.683, 5.114], [8.256, 2.811, 9.978], [2.254, 4.902, 13.699], [7.567, 8.204, 8.362], [1.594, 2.268, 5.888], [10.159, 4.002, 5.277], [4.715, 6.122, 5.385], [6.066, 3.047, 6.191], [2.553, 9.21, 13.903], [4.962, 2.4, 11.859], [0.318, 7.854, 7.796], [0.245, 6.421, 8.569], [2.376, 2.463, 11.012], [8.157, 9.908, 6.261], [2.07, 6.506, 13.296], [4.162, 3.597, 8.248], [10.303, 2.455, 11.677], [10.073, 4.333, 14.953], [7.372, 3.883, 5.666], [3.384, 2.216, 7.849], [7.768, 0.681, 8.403], [3.17, 9.232, 7.154], [5.41, 7.195, 6.395], [4.1, 3.931, 9.85], [7.18, 6.33, 10.156], [5.851, 6.498, 13.911], [5.585, 6.609, 7.91], [2.811, 0.039, 6.26], [4.122, 0.431, 17.97], [9.612, 7.793, 6.675], [8.996, 4.578, 7.551], [4.389, 8.449, 6.463], [5.712, 3.369, 7.763], [6.781, 7.383, 14.959], [4.289, 0.109, 23.457], [5.039, 8.344, 17.131], [5.762, 0.11, 22.072], [3.048, 0.255, 19.702], [2.997, 8.866, 23.829], [8.282, 7.108, 21.878], [7.511, 1.879, 20.02], [7.008, 8.869, 20.266], [7.856, 3.78, 19.029], [8.285, 3.609, 21.879], [1.823, 10.371, 18.062], [4.289, 3.609, 23.46], [6.874, 5.362, 22.364], [4.32, 8.745, 19.636], [1.109, 3.713, 19.204], [5.757, 7.11, 22.07], [0.19, 1.859, 23.88], [0.19, 8.86, 23.882], [9.433, 1.112, 16.309], [4.963, 3.12, 16.435], [8.366, 7.102, 19.778], [9.736, 6.11, 18.746], [1.78, 7.334, 18.153], [3.036, 0.11, 21.871], [5.437, 8.858, 23.885], [1.833, 8.896, 20.235], [9.541, 3.609, 23.46], [7.024, 7.487, 18.284], [1.623, 5.364, 22.358], [9.528, 8.837, 19.891], [6.7, 10.363, 18.351], [9.757, 3.232, 18.938], [1.627, 1.861, 22.357], [0.505, 7.112, 22.067], [2.875, 4.552, 15.166], [6.877, 1.859, 22.365], [4.609, 1.6, 20.023], [1.83, 1.942, 20.165], [6.954, 3.725, 15.566], [6.002, 6.51, 16.768], [5.761, 3.61, 22.073], [4.407, 5.607, 20.048], [1.626, 8.862, 22.355], [0.51, 0.111, 22.066], [0.188, 5.361, 23.883], [5.435, 5.361, 23.886], [7.407, 5.357, 20.215], [5.658, 1.662, 17.91], [9.539, 7.11, 23.46], [8.287, 0.103, 21.879], [5.451, 0.501, 15.903], [4.212, 5.806, 17.293], [10.341, 9.142, 13.199], [8.241, 0.043, 19.713], [3.034, 3.612, 21.876], [9.544, 0.107, 23.459], [8.248, 5.362, 23.833], [8.25, 1.862, 23.834], [0.501, 9.028, 18.518], [2.994, 5.366, 23.829], [1.718, 5.332, 20.247], [7.585, 2.284, 17.062], [6.875, 8.86, 22.363], [3.03, 7.119, 21.874], [0.509, 3.612, 22.067], [2.998, 1.862, 23.828], [4.286, 7.112, 23.458], [5.438, 1.859, 23.886], [3.069, 7.006, 19.772], [9.551, 0.229, 18.121], [8.248, 8.859, 23.836], [4.245, 3.615, 20.06], [7.02, 2.286, 14.242], [5.837, 3.482, 18.892], [6.621, 0.648, 14.634], [5.833, 8.836, 18.711], [0.605, 0.143, 15.536], [3.155, 8.353, 11.109], [0.715, 4.33, 13.754], [3.437, 9.765, 16.232], [8.198, 10.485, 15.165], [1.295, 0.202, 10.679], [5.631, 5.27, 15.0], [3.594, 4.26, 16.763], [3.07, 7.876, 12.817], [7.288, 4.982, 17.258], [1.331, 4.787, 17.519], [9.17, 7.734, 14.496], [10.383, 5.794, 15.697], [3.12, 3.401, 18.327], [0.394, 6.31, 17.367], [0.984, 10.174, 13.878], [4.577, 7.468, 13.63], [8.513, 4.609, 14.589], [10.248, 8.001, 16.914]]}, "structure_after_r2SCAN": {"cell_angstrom": [10.5, 10.5, 29.0], "elements": "O Si Si Si O O O Si O O O Si Si O Si O Si Si Si O Si O O Si O O O Si Si O O O O O Si O O Si O O Si O O O O Si O O Si O O O O Si O Si O O O Si Si O O Si O O O O O O O O Hf O O Hf O O O O Hf O O Hf Hf O Hf O O O Hf O Hf O O O O O Hf O Hf O O O Hf O O Hf O O Hf Hf O O Hf O O O O Hf Hf O O O O Hf O Hf O O Hf O O O Hf O O O Hf O Hf O O Hf O O Ge Ge O O O Pr O O O Ge Ge O O Pr O O Ge Ge O O O", "tags": "11100011111001000110111001011001110001011000001100101011000001110010000121212211121221122211111221212111221211112122221122111122221211222222112111111111111111111111111", "positions_angstrom": [[3.346, 4.489, 12.365], [3.733, 3.397, 11.227], [6.454, 7.312, 9.095], [1.159, 3.825, 5.903], [6.919, 7.622, 5.919], [6.469, 1.469, 6.14], [10.469, 4.242, 9.86], [9.423, 3.544, 10.86], [1.756, 1.312, 13.002], [7.022, 0.826, 10.94], [4.52, 0.086, 10.904], [8.874, 3.632, 6.228], [10.361, 4.846, 8.404], [5.85, 0.307, 13.159], [3.841, 4.795, 5.707], [1.033, 4.197, 7.49], [7.846, 0.888, 6.817], [8.123, 1.219, 9.846], [4.169, 9.298, 10.021], [4.77, 3.497, 5.308], [7.868, 6.102, 11.546], [9.562, 0.565, 10.023], [10.285, 3.318, 15.551], [8.081, 8.376, 6.802], [1.217, 0.791, 8.14], [8.633, 4.67, 11.666], [1.856, 8.238, 7.32], [5.605, 0.968, 11.687], [0.401, 0.013, 9.33], [8.982, 2.022, 6.522], [10.392, 9.069, 8.772], [6.468, 6.026, 12.397], [5.438, 8.301, 9.893], [8.741, 7.262, 12.172], [2.26, 1.358, 7.037], [3.602, 4.779, 7.306], [3.718, 9.927, 8.53], [1.264, 1.672, 11.502], [2.317, 4.683, 5.114], [8.305, 2.808, 9.952], [2.362, 5.094, 13.512], [7.567, 8.204, 8.362], [1.594, 2.268, 5.888], [10.159, 4.002, 5.277], [4.715, 6.122, 5.385], [6.066, 3.047, 6.191], [2.619, 9.374, 13.825], [4.945, 2.452, 11.772], [0.318, 7.854, 7.796], [0.245, 6.421, 8.569], [2.374, 2.625, 10.858], [8.157, 9.908, 6.261], [2.207, 6.695, 13.181], [4.162, 3.597, 8.248], [10.337, 2.465, 11.672], [10.23, 4.699, 14.712], [7.372, 3.883, 5.666], [3.384, 2.216, 7.849], [7.768, 0.681, 8.403], [3.17, 9.232, 7.154], [5.41, 7.195, 6.395], [4.169, 4.033, 9.801], [7.268, 6.291, 10.033], [5.965, 6.816, 13.674], [5.585, 6.609, 7.91], [2.811, 0.039, 6.26], [4.479, 0.805, 17.784], [9.612, 7.793, 6.675], [8.996, 4.578, 7.551], [4.389, 8.449, 6.463], [5.712, 3.369, 7.763], [6.916, 7.725, 14.676], [4.526, 0.603, 23.12], [5.209, 8.802, 16.807], [5.998, 0.604, 21.735], [3.28, 0.726, 19.383], [3.234, 9.361, 23.492], [8.519, 7.603, 21.541], [7.676, 2.334, 19.62], [7.248, 9.359, 19.941], [8.099, 4.32, 18.69], [8.522, 4.104, 21.542], [2.143, 10.808, 17.677], [4.526, 4.104, 23.123], [7.11, 5.857, 22.026], [4.568, 9.193, 19.349], [1.307, 4.167, 18.945], [5.994, 7.605, 21.733], [0.427, 2.354, 23.543], [0.427, 9.355, 23.545], [9.6, 1.532, 16.052], [5.188, 3.529, 16.224], [8.566, 7.589, 19.445], [9.85, 6.486, 18.404], [1.944, 7.763, 17.855], [3.273, 0.605, 21.534], [5.674, 9.353, 23.548], [2.05, 9.403, 19.881], [9.778, 4.104, 23.123], [7.181, 7.926, 17.98], [1.86, 5.858, 22.021], [9.771, 9.275, 19.505], [7.021, 10.779, 17.993], [9.966, 3.648, 18.699], [1.864, 2.356, 22.02], [0.742, 7.607, 21.73], [2.961, 4.696, 14.966], [7.114, 2.354, 22.028], [4.83, 2.121, 19.753], [2.024, 2.375, 19.852], [7.093, 4.112, 15.295], [6.129, 6.933, 16.505], [5.998, 4.105, 21.736], [4.653, 6.127, 19.72], [1.862, 9.356, 22.018], [0.747, 0.606, 21.729], [0.425, 5.856, 23.546], [5.672, 5.855, 23.549], [7.617, 5.853, 19.908], [5.956, 2.111, 17.742], [9.776, 7.605, 23.122], [8.524, 0.598, 21.542], [5.706, 1.037, 15.731], [4.329, 6.231, 16.989], [10.414, 9.436, 13.039], [8.506, 0.509, 19.399], [3.271, 4.106, 21.539], [9.781, 0.602, 23.122], [8.485, 5.857, 23.496], [8.487, 2.356, 23.497], [0.746, 9.513, 18.126], [3.231, 5.86, 23.492], [1.949, 5.824, 19.93], [7.816, 2.752, 16.771], [7.112, 9.355, 22.026], [3.267, 7.614, 21.536], [0.746, 4.107, 21.73], [3.235, 2.357, 23.491], [4.523, 7.606, 23.121], [5.675, 2.354, 23.548], [3.291, 7.487, 19.434], [9.849, 0.73, 17.861], [8.485, 9.354, 23.499], [4.496, 4.135, 19.752], [7.228, 2.657, 13.959], [6.08, 4.006, 18.604], [6.838, 1.035, 14.43], [6.043, 9.319, 18.367], [0.743, 0.495, 15.366], [3.093, 8.453, 10.98], [0.815, 4.574, 13.482], [3.731, 10.346, 15.892], [8.378, 10.847, 14.953], [1.348, 0.275, 10.642], [5.708, 5.638, 14.793], [3.795, 4.635, 16.508], [3.127, 8.081, 12.696], [7.476, 5.443, 16.936], [1.492, 5.211, 17.269], [9.27, 7.937, 14.261], [10.603, 6.17, 15.397], [3.318, 3.826, 18.063], [0.574, 6.733, 17.082], [1.089, 10.39, 13.761], [4.722, 7.79, 13.347], [8.673, 5.017, 14.378], [10.416, 8.405, 16.598]]}, "notes_on_the_results": {"known_limit": "Where our DFT code holds a lanthanide's 4f shell in the core, it uses pslibrary's PAW files with an added f projector. That projector was set by agreement with VASP, so a repeat in VASP isn't wholly independent. "}, "run_times": ["melt and quench of 2 cells with the learned potential PET-MAD, 64 runs (167 atoms): 2,354 to 7,652 s each on 4 vCPUs (AMD EPYC, Intel Xeon).", "r²SCAN relaxation in our DFT code, 128 runs (167 atoms): 115 to 1,089 s each on 16 vCPUs (AMD EPYC, Intel Xeon).", "HSE06 single point in our DFT code, 4 runs (167 atoms): 449 to 905 s each on 16 vCPUs (AMD EPYC, Intel Xeon)."]}